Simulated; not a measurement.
{"formula": "LiEu2RuO6", "space_group": "P2_1/c", "property": "Bader charges", "method": {"name": "r²SCAN, with Bader's analysis of the density", "program": "our DFT code", "known_error": "In our tests on over 100 crystals, our DFT code's and VASP's mean charges of an element differed by 0.01 e in the median, and by about 0.3 e at most, in perchlorates, where our DFT code's match a calculation with all the electrons."}, "notes": ["A Bader charge is not an oxidation state: in a salt it's usually smaller, and in an alloy it also counts how the atoms share the space.", "Our own script averages the atoms' charges, and gives any maximum of the density on a bond between two like atoms of a non-metal or metalloid to those atoms.", "The remaining notes are on the crystal's structure and ground state.", "r²SCAN puts Eu's filled 4f levels too high, which narrows the gap of a compound of divalent Eu or closes it, and its volume can be 5% too small. It also binds trivalent Eu too weakly, by about 0.6 eV for each Eu atom beyond its usual error, in our test against measurement.", "Beside the open 4f shell of trivalent Ce, Eu or Yb, the gap in r²SCAN usually opens at the 4f levels, and was 4 to 8 times too narrow in our tests on five oxides.", "r²SCAN can choose the wrong magnetic order, or give one to a crystal that really has none."], "caution": "The crystal's structure or ground state is in some doubt; see the notes after the results.", "values": {"mean_charges_e": {"Li": 0.9, "Eu": 2.08, "Ru": 2.08, "O": -1.19}, "mean_basin_volumes_Å3": {"Li": 2.9, "Eu": 14.7, "Ru": 9.4, "O": 12.4}}, "structure": {"cell": {"a": 5.391, "b": 5.669, "c": 9.288, "beta": 125.05}, "sites": [["Li", "2a", 0, 0, 0], ["Eu", "4e", 0.2422, 0.0642, 0.7493], ["Ru", "2d", 0.5, 0, 0.5], ["O", "4e", 0.154, 0.1764, 0.4552], ["O", "4e", 0.2775, 0.7053, 0.4529], ["O", "4e", 0.346, 0.0295, 0.2535]], "relaxed_in": "r²SCAN", "starting_structure": "a calculated one from the Alexandria database"}, "ground_state": {"method": "r²SCAN", "program": "our DFT code", "energy_above_hull_meV_per_atom": 0, "magnetic_order": "antiferromagnetic"}, "notes_on_the_results": {"notes": ["The remaining notes are on the crystal's structure and ground state.", "Its Eu has a moment of about 6 μB, which marks it as trivalent, or nearly so. The real trivalent ion has no moment in its ground state, since its orbital moment, which is left out here, cancels its spin. r²SCAN also puts its one empty majority-spin 4f level at or just above the Fermi level, which closes any real gap or makes it far too narrow.", "Against the structure on which the magnetic orders were first compared, the lowest one's relaxation shifts atoms by up to 0.08 Å.", "The ground state leaves out spin–orbit coupling, which is strong on Ru, and can change or remove the moments, and with them the order and any gap."]}, "run_times": {"this_property": ["Our DFT code, r²SCAN single point with Bader charges (40 atoms, 210 k-points, spin-polarised): 3.1 min on 16 vCPUs (Intel Xeon)."]}}